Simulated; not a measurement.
{"formula": "TiNiRuAl", "space_group": "F-43m", "property": "relaxed structure and formation energy", "method": {"name": "r²SCAN", "program": "dft", "known_error": "On magnetic metals in our tests, it missed measured formation enthalpies by 0.08 eV per atom and volumes by 2% on average. Its competing phases and elements may have used any of our builds. Put on one zero, their energies agreed within 0.13 meV per atom in nine of ten, but about one magnetic run in fifty ended in another state."}, "notes": ["A learned potential took the relaxation's first steps, and DFT finished it. No distortion of lower symmetry was looked for, except any that an order of spins or orbitals brings, so the crystal may be unstable against one.", "The hull is built from a list of measured and predicted phases of these elements, in the same method. Most of those were relaxed by a learned potential and then loosely by DFT, which in a few left the potential's cell as it was.", "In our tests the cohesive energies of 22 transition metals missed by 0.4 eV per atom on average, and a compound carries its elements' errors in proportion.", "The states at the Fermi level are averaged over about 0.1 eV.", "Our list of phases has no other structure of this formula, so none was compared.", "r²SCAN can give a metal moments that are too large, or that the real one lacks, and can choose the wrong order."], "structure": {"cell": {"a": 5.964}, "sites": [["Ti", "4a", 0, 0, 0], ["Ni", "4c", 0.25, 0.25, 0.25], ["Ru", "4d", 0.75, 0.75, 0.75], ["Al", "4b", 0.5, 0.5, 0.5]], "relaxed_in": "r²SCAN", "before_relaxation": {"source": "a calculated one from the Open Quantum Materials Database", "space_group": "F-43m", "cell": {"a": 5.993}, "sites": [["Ti", "4a", 0, 0, 0], ["Ni", "4c", 0.25, 0.25, 0.25], ["Ru", "4d", 0.75, 0.75, 0.75], ["Al", "4b", 0.5, 0.5, 0.5]]}}, "values": {"formation_energy_eV_per_atom": -0.729, "energy_above_hull_meV_per_atom": 33, "cohesive_energy_eV_per_atom": 5.53, "band_gap_eV": 0.0, "states_at_fermi_level_per_eV_per_atom": 0.5, "unenhanced_sommerfeld_coefficient_mJ_per_K2_per_mol_of_atoms": 1.19, "density_g_per_cm3": 7.34, "volume_Å3_per_atom": 13.26, "magnetic_order": "ferromagnetic", "kind_of_order_is_decided_in_this_method": true, "net_moment_μB_per_formula_unit": 0.79, "dimensions_of_bonding": 3, "is_polar": false, "nearest_neighbours_Å": {"Ni–Al": 2.58, "Ti–Ni": 2.58, "Ti–Ru": 2.58}, "neighbours": {"Ti": "4 Ni at 2.58 Å, 4 Ru at 2.58 Å and 6 Al at 2.98 Å", "Ni": "4 Al at 2.58 Å, 4 Ti at 2.58 Å and 6 Ru at 2.98 Å", "Ru": "4 Ti at 2.58 Å, 4 Al at 2.58 Å and 6 Ni at 2.98 Å", "Al": "4 Ni at 2.58 Å, 4 Ru at 2.58 Å and 6 Ti at 2.98 Å"}, "lowest_mixture_of_other_formulas": [{"formula": "Ti5Ru6Al", "space_group": "Immm", "share_of_atoms": 0.5, "formation_energy_eV_per_atom": -0.86, "structure_is_from": "Alexandria"}, {"formula": "NiAl", "space_group": "Pm-3m", "share_of_atoms": 0.333, "formation_energy_eV_per_atom": -0.676, "structure_is_from": "the Materials Project"}, {"formula": "Ni2TiAl", "space_group": "Fm-3m", "share_of_atoms": 0.167, "formation_energy_eV_per_atom": -0.636, "structure_is_from": "the Materials Project"}], "energy_above_that_mixture_meV_per_atom": 33}, "notes_on_the_results": {"notes": ["The formation energy is relative to ω-Ti (lower in r²SCAN than its usual form), ferromagnetic fcc Ni, hcp Ru and fcc Al."]}, "run_times": {"relaxation_and_ground_state": ["The learned potential PET-OMat, first guess at the structure, which DFT may not use (4 atoms): 8 s on 4 vCPUs (AMD EPYC).", "r²SCAN single point, 9 runs: from 5 s (4 atoms, 9×9×9 k-mesh, light settings) to 48 s (16 atoms, 216 k-points, spin-polarised, light settings) on 4 vCPUs (AMD EPYC), summing to 2.5 min.", "r²SCAN single point (8 atoms, 2,048 k-points, spin-polarised): 20 s on 16 vCPUs (AMD EPYC).", "r²SCAN relaxation (4 atoms, 9×9×9 k-mesh, spin-polarised, 4 steps): 13 s on 4 vCPUs (AMD EPYC).", "r²SCAN relaxation (4 atoms, 16×16×16 k-mesh, spin-polarised, 4 steps): 10 s on 16 vCPUs (AMD EPYC).", "r²SCAN single point, 2 runs (8 atoms, 432 k-points, spin-polarised, light settings): 33 to 35 s each on 4 vCPUs (AMD EPYC).", "r²SCAN single point with band energies, 3 runs (4 atoms, 16×16×16 k-mesh, spin-polarised): from 17 s to 33 s (both of those: bands at 2 k-points) on 4 vCPUs (AMD EPYC), summing to 69 s.", "Together these used 29 vCPU-minutes."]}}